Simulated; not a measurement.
{"step": "Ti(CH3CH(CH3)O)4(NH3)* → Ti(CH3CH(CH3)O)4(NH2)* + H*", "face": "TiN(100)", "about": "Part of a network of reactions for the thermal atomic layer deposition of TiN on itself. The slab was cut from the crystal at rev-vdW-DF2's lattice (a = 4.230 Å), and is 6.4 Å thick, with its lowest 50% of atoms held and N and Ti outermost. In rev-vdW-DF2 it had the lowest surface energy of 6 endings with the film's own formula, of 6 low-index faces that aren't polar, each in its smallest cell. In rev-vdW-DF2's tests of this slab with Cl, CO and an adatom, a finer k-mesh than the energies' moved an energy of adsorption by up to 0.03 eV (1.4%), a wider cell (where the site was the same) by 0.010 eV (0.5%), and more held layers by 0.12 eV (6.2%), where the percentages are of those energies' mean size. Its low work function can bring the program's warning of density in the vacuum, but 7.5 Å more vacuum moved the energies of NH₃, NH₂ and Br by under 0.001 eV (0.1% of their binding). Vibrations are taken on a rigid slab, so by the reduced mass the stretch of a bond to one of its N, other than H's, can be a quarter or more too low.", "method": "Plane-wave PAW DFT in our DFT code. rev-vdW-DF2 made the structures and vibrations, from starts that learned potentials proposed, and r²SCAN+rVV10, optB88-vdW and RPBE are single points on those structures. optB88-vdW is close kin to rev-vdW-DF2, so their agreement shows little, and RPBE has no dispersion, so it binds large fragments too weakly. A star marks what is adsorbed. Each fragment is alone in its cell on a clean face, where a film that grows is crowded and rough. Energies are electronic, with no zero-point energy unless they say so. The slab is Ti60N60, with its lowest 60 atoms held, in a cell of 1.34 nm² by 25 Å, with a dipole correction. Its k-mesh is 2×2 shifted for structures and 2×2 shifted for energies, which are extrapolated from a Gaussian smearing of 0.2 eV. Each energy had a search for lower electronic states. rev-vdW-DF2's also tested for a magnet, and the other methods have spin only where it found one. Wavenumbers are with the slab held still, so by the reduced mass the stretch of a bond to one of its atoms is too low, by up to about half where that atom is much the lighter. Reactants and products are each at their lowest found, and apart, from runs that aren't among those timed here. Atoms count as bonded within 1.22 times the sum of their covalent radii plus 0.1 Å, and hollows of different stacking aren't told apart.", "search": "The learned potential PET-MAD began 36 scans and 80 guesses with the bonds half made, and refined the lowest, which it also tried at 24 other places. Another learned potential climbed from 32 copies of the lowest tops. DFT tried 1 of the lowest paths, and a lower one may exist. Moves between sites and conformers are taken to be faster than the step. One calculator jumped between all these structures, which is the likely cause of any warning on its trajectory's energy.", "known_errors": ["Against 15 barriers of small molecules on Ru, Rh, Ir and NiAl, derived from measurements (three are those of functionals that match molecular beams, one of them RPBE), the mean absolute error was 0.41 eV (46% of the mean size) in rev-vdW-DF2, 0.50 (55%) in r²SCAN+rVV10, 0.35 (39%) in optB88-vdW and 0.16 (18%) in RPBE. On average rev-vdW-DF2 put the 7 from the gas 0.56 eV (77%) too low, the 5 splittings on the surface 0.29 eV (31%) too low and the 3 recombinations 0.28 eV (22%) too high. In rev-vdW-DF2, 29 differences between them of over 0.2 eV (0.87 on average) were 58% off, and 86% had the right sign. So rev-vdW-DF2 missed our pass mark (0.2 eV and 25%, with differences under 50% off and 85% right in sign). RPBE met it. Trends between faces are barely tested. No measured case had a halogen, a precursor or a large ligand, or was on Mo or a silicide.", "In all 26 whole reactions that were checked against tabulated enthalpies (of metal halides, carbonyls and RuO₄), all four methods put the way from the gaseous precursor to the film too far uphill, by a mean 1.6 to 1.9 eV a molecule (47% to 57% of the mean size). Their spread doesn't show this error, and how it's shared among the steps is unknown.", "A random 162 steps were searched again on PET-MAD alone, about three times as hard and from another seed. In rev-vdW-DF2 its top was over 0.1 eV lower (about 14% of a typical barrier) in 24, and that much higher in 11. Only 10 of the lower ones were converged saddles that lead to the products, and those were at most 0.5 eV lower.", "As a test of the program alone, VASP made r²SCAN+rVV10 single points on the same structures for 1099 steps of smaller fragments without spin. Its barriers differed from our DFT code's by a mean 0.004 eV (0.6% of their mean size), and by at most 0.03."], "outcome": "The top is a saddle that was converged on DFT's forces, with a negative curvature along its mode. DFT relaxations from its two sides gave the structures before and after it. Those could stop at 0.05 eV/Å, so either may be a shelf and no true minimum.", "top_above_the_reactants_eV": {"rev-vdW-DF2": 2.44, "r²SCAN+rVV10": 2.48, "optB88-vdW": 2.4, "RPBE": 2.46, "range": "0.08 eV, 3% of their mean size (0.08 eV without RPBE)"}, "reaction_energy_eV": {"rev-vdW-DF2": 0.01, "r²SCAN+rVV10": -0.18, "optB88-vdW": -0.05, "RPBE": -0.33, "range": "0.34 eV, 239% of their mean size (0.19 eV without RPBE)", "signs": "too near zero to tell"}, "rates": {"about": "By transition-state theory, at kT/h over the highest in free energy of the top and the two sides, with no tunnelling, diffusion or count of equivalent paths. Where two fragments meet, a constant is per site, and is to be multiplied by both coverages. The adsorbate's atoms vibrate harmonically on a rigid slab, with imaginary modes and those under 50 cm⁻¹ raised to that, which understates the entropy of what is loosely bound.", "°C": [200, 300, 400], "forward": {"rev-vdW-DF2_zero_point_change_to_the_top_eV": -0.22, "rev-vdW-DF2_prefactor_over_the_top_at_300_°C_per_s": "1.4e+13", "log10_rate_constant_per_s": {"rev-vdW-DF2": [-10.5, -6.3, -3.4], "r²SCAN+rVV10": [-11.0, -6.7, -3.7], "optB88-vdW": [-10.1, -6.0, -3.1], "RPBE": [-10.8, -6.5, -3.6], "range": [0.9, 0.7, 0.6], "range_without_RPBE": [0.9, 0.7, 0.6]}}, "backward": {"rev-vdW-DF2_zero_point_change_to_the_top_eV": -0.05, "rev-vdW-DF2_prefactor_over_the_top_at_300_°C_per_s": "9.8e+12", "log10_rate_constant_per_s": {"rev-vdW-DF2": [-12.4, -8.0, -4.8], "r²SCAN+rVV10": [-14.9, -10.0, -6.5], "optB88-vdW": [-12.6, -8.1, -4.9], "RPBE": [-16.3, -11.1, -7.5], "range": [3.9, 3.1, 2.7], "range_without_RPBE": [2.5, 2.0, 1.7]}}}, "in_rev-vdW-DF2": {"apart": {"Ti(CH3CH(CH3)O)4(NH3)*": "Ti to 1 N and 4 Ti; O to 1 Ti (×4)", "Ti(CH3CH(CH3)O)4(NH2)*": "Ti to 1 N and 4 Ti; O to 1 Ti (×3); N to 1 Ti", "H*": "H to 1 Ti"}, "along_the_path": {"before": {"eV_against_the_top_on_the_structures_mesh": -2.28, "parting_N46–H47_Å": 1.02, "bonded": "Ti to 1 N and 4 Ti; O to 1 Ti (×4)"}, "top": {"eV_against_the_top_on_the_structures_mesh": 0.0, "parting_N46–H47_Å": 1.6, "bonded": "Ti to 1 N and 4 Ti; O to 1 Ti (×4)"}, "after": {"eV_against_the_top_on_the_structures_mesh": -0.78, "parting_N46–H47_Å": 2.06, "bonded": "Ti to 1 N and 4 Ti; O to 1 Ti (×4)"}}, "at_the_top": {"bonds_to_the_slab_Å": {"Ti1–N(s)": [2.17], "Ti1–Ti(s)": [3.08, 3.11, 3.11, 3.12], "O12–Ti(s)": [2.06], "O23–Ti(s)": [2.02], "O34–Ti(s)": [1.99], "O45–Ti(s)": [2.09]}, "own_bonds_Å": {"C2–C6": 1.53, "C6–C8": 1.52, "Ti1–O12": 2.05, "C6–O12": 1.43, "C13–C17": 1.52, "C17–C19": 1.53, "Ti1–O23": 2.15, "C17–O23": 1.44, "C24–C28": 1.53, "C28–C30": 1.53, "Ti1–O34": 2.13, "C28–O34": 1.43, "C35–C39": 1.53, "C39–C41": 1.53, "Ti1–O45": 2.07, "C39–O45": 1.43, "Ti1–N46": 2.15, "Ti1–H47": 1.71}, "bader_charge_e": -1.25, "bader_charges_e": {"Ti1": 1.92, "C2": -0.01, "C6": 0.53, "C8": 0.02, "O12": -1.15, "C13": 0.01, "C17": 0.51, "C19": 0.03, "O23": -1.15, "C24": -0.0, "C28": 0.53, "C30": -0.0, "O34": -1.15, "C35": 0.02, "C39": 0.54, "C41": 0.02, "O45": -1.16, "N46": -1.02}, "work_function_eV": {"clean": 3.18, "with_it": 2.95}, "d_band_centre_of_the_bonded_atoms_when_clean_eV": 0.79, "largest_move_of_a_slab_atom_Å": 0.22, "wavenumbers_cm-1": "806i 40 54 59 69 77 84 90 103 114 126 139 148 150 154 161 175 180 184 193 198 204 206 215 217 220 227 236 242 249 265 274 281 297 307 310 315 346 384 394 402 404 413 418 425 431 452 464 514 523 528 541 583 657 802 812 813 815 882 882 885 890 897 899 900 904 917 921 922 928 945 1084 1089 1095 1102 1103 1106 1110 1128 1138 1142 1144 1149 1269 1292 1307 1309 1313 1316 1317 1324 1327 1331 1332 1334 1335 1341 1350 1352 1410 1412 1414 1415 1421 1424 1426 1428 1430 1432 1437 1446 1459 1462 1473 1474 1498 1582 2717 2848 2851 2876 2887 2907 2920 2921 2923 2931 2932 2947 2970 2971 2981 2982 2983 2992 2993 3000 3009 3019 3024 3025 3025 3028 3033 3075 3366 3453", "structure_Å": "Ti1 0.00 0.00 2.28; C2 3.38 2.38 2.82; H3 3.94 2.61 3.74; H4 3.71 1.40 2.46; H5 3.65 3.18 2.10; C6 1.87 2.38 3.10; H7 1.72 1.81 4.04; C8 1.34 3.79 3.32; H9 1.44 4.39 2.41; H10 0.28 3.76 3.62; H11 1.91 4.29 4.12; O12 1.14 1.69 2.09; C13 1.74 -3.10 3.58; H14 2.40 -3.86 4.04; H15 1.07 -3.60 2.87; H16 1.13 -2.62 4.36; C17 2.59 -2.08 2.82; H18 3.18 -2.66 2.08; C19 3.65 -1.38 3.67; H20 4.33 -2.12 4.12; H21 3.22 -0.79 4.50; H22 4.25 -0.70 3.05; O23 1.81 -1.15 2.07; C24 -2.56 3.26 2.89; H25 -2.87 3.75 3.83; H26 -1.54 3.58 2.65; H27 -3.27 3.62 2.11; C28 -2.63 1.73 3.03; H29 -2.17 1.48 4.00; C30 -4.08 1.23 3.03; H31 -4.58 1.53 3.96; H32 -4.12 0.14 2.95; H33 -4.65 1.67 2.19; O34 -1.84 1.06 2.05; C35 -1.79 -3.86 3.14; H36 -2.67 -4.37 3.57; H37 -0.95 -3.95 3.84; H38 -1.53 -4.38 2.20; C39 -2.12 -2.38 2.89; H40 -3.07 -2.33 2.29; C41 -2.40 -1.71 4.23; H42 -1.57 -1.90 4.93; H43 -2.52 -0.63 4.13; H44 -3.33 -2.13 4.66; O45 -1.11 -1.73 2.12; N46 0.41 -0.37 4.35; H47 -0.32 0.89 3.69; H48 1.42 -0.28 4.52; H49 -0.06 -0.06 5.20; Ti(s) -1.09 -1.85 0.03; Ti(s) 1.87 -1.11 0.05; Ti(s) -1.84 1.10 0.06; Ti(s) 1.13 1.84 0.03; N(s) 0.02 -0.01 0.11"}}, "notes": ["Whatever has over nine atoms other than H is in a wider cell than the rest. Each energy is taken against its own cell's clean slab."], "run_times": ["a search for a fragment's poses with the learned potential PET-MAD (169 atoms): 2,836 s on 16 vCPUs (Intel Xeon).", "a search for a step's saddles with the learned potential PET-MAD (169 atoms): 7,347 s on 16 vCPUs (AMD EPYC).", "rev-vdW-DF2 search for a saddle and its ends in our DFT code, with the learned potential PET-MAD choosing the steps (169 atoms): 1,055 s on 16 vCPUs (AMD EPYC).", "rev-vdW-DF2 relaxation of a slab in our DFT code (120 atoms): 53 s on 16 vCPUs (AMD EPYC).", "rev-vdW-DF2 single point on a slab in our DFT code, with a search for lower electronic states, 3 runs (120 to 169 atoms): 85 to 949 s each on 16 vCPUs (AMD EPYC, Intel Xeon).", "r²SCAN+rVV10 single point on a slab in our DFT code, with a search for lower electronic states, 2 runs (120 to 169 atoms): 297 to 405 s each on 16 vCPUs (Intel Xeon).", "optB88-vdW single point on a slab in our DFT code, with a search for lower electronic states, 2 runs (120 to 169 atoms): 63 to 64 s each on 16 vCPUs (AMD EPYC).", "RPBE single point on a slab in our DFT code, with a search for lower electronic states, 2 runs (120 to 169 atoms): 44 to 45 s each on 16 vCPUs (AMD EPYC, Intel Xeon).", "searches for saddles and their ends with a learned potential, and not DFT (169 atoms): 33 s on one shared H100.", "rev-vdW-DF2 force constants of an adsorbate by finite differences in our DFT code, 9 runs (169 atoms): 729 to 4,010 s each on 16 vCPUs (AMD EPYC, Intel Xeon)."]}